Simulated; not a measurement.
{"formula": "Cs2HgSn3Se8", "space_group": "P2_12_12_1", "property": "relaxed structure and ground state", "method": {"name": "r²SCAN+D4", "program": "dft", "in_general": "The crystal is relaxed with density functional theory in a plane-wave PAW code, using r²SCAN+D4, with spin. That is r²SCAN, a meta-GGA functional, with the D4 correction for dispersion forces. DFT starts from a learned potential's guess (PET-MAD or PET-OMat) where that lies near the starting structure, and from the starting structure too where the guess goes far. A few collinear magnetic orders are tried wherever a moment survives, and the relaxation keeps the starting symmetry unless such an order lowers it. All this is at 0 K, for perfectly ordered crystals, without zero-point energy, spin–orbit coupling or a Hubbard U. D4 adds an attraction between pairs of atoms, whose strength goes by their elements, their numbers of neighbours and their estimated charges, and a term for triples. For many elements the pairs' strength can change abruptly with the number of neighbours, which put steps of up to 40 meV per atom in the energies of their measured crystals as we scaled the cells. Such steps turned up with Be, Na, Mg, K, Ca, Cr, Mn, Fe, Co, Ni, Rb, Sr, Tc, Ru, Pd, In, Sn, Cs, Ba, Eu, Re, Os, Tl and Pb, though seldom with some of them. Smaller ones, of up to about 7 meV per atom, also turned up with some of the other elements, most often Mo and W."}, "notes": ["The dispersion term of r²SCAN+D4 can change abruptly with an atom's number of neighbours. As we scaled measured crystals' cells, this put steps of up to 7 meV per atom in the energies of some with Sn, and of up to 5 meV per atom in the energies of some with Cs. We didn't check this crystal or its elements' references for such a step. One could make its cell and energy wrong."], "values": {"volume_Å3_per_atom": 34.19, "density_g_per_cm3": 5.05, "formation_energy_eV_per_atom": -0.714, "band_gap_eV": 1.49, "least_direct_gap_eV": 1.49, "magnetic_order": "none"}, "structure": {"cell": {"a": 8.01, "b": 12.807, "c": 18.663}, "sites": [["Cs", "4a", 0.2398, 0.1883, 0.158], ["Cs", "4a", 0.2495, 0.1215, 0.5492], ["Hg", "4a", 0.0169, 0.998, 0.3468], ["Sn", "4a", 0.0109, 0.4782, 0.6535], ["Sn", "4a", 0.233, 0.4271, 0.9844], ["Sn", "4a", 0.2383, 0.4445, 0.3232], ["Se", "4a", 0.0045, 0.1143, 0.9494], ["Se", "4a", 0.0114, 0.1048, 0.7382], ["Se", "4a", 0.025, 0.8766, 0.2291], ["Se", "4a", 0.0334, 0.8689, 0.4597], ["Se", "4a", 0.2353, 0.6335, 0.1589], ["Se", "4a", 0.2343, 0.6231, 0.9533], ["Se", "4a", 0.2375, 0.8606, 0.8511], ["Se", "4a", 0.2409, 0.6405, 0.3553]], "relaxed_in": "r²SCAN+D4", "starting_structure": "a measured one from the Crystallography Open Database", "before_relaxation": {"space_group": "P2_12_12_1", "cell": {"a": 7.92, "b": 12.666, "c": 18.538}, "sites": [["Cs", "4a", 0.2402, 0.1832, 0.1584], ["Cs", "4a", 0.2488, 0.1242, 0.5498], ["Hg", "4a", 0.0189, 0.9973, 0.3472], ["Sn", "4a", 0.01, 0.4798, 0.6531], ["Sn", "4a", 0.2326, 0.4255, 0.9847], ["Sn", "4a", 0.2382, 0.4464, 0.3223], ["Se", "4a", 0.0059, 0.1164, 0.9496], ["Se", "4a", 0.0127, 0.1059, 0.7381], ["Se", "4a", 0.027, 0.8781, 0.2291], ["Se", "4a", 0.0354, 0.8682, 0.4592], ["Se", "4a", 0.2345, 0.6315, 0.1593], ["Se", "4a", 0.2362, 0.6218, 0.9526], ["Se", "4a", 0.2376, 0.8602, 0.8518], ["Se", "4a", 0.2431, 0.6429, 0.3557]]}}, "measured": ["Measured at an unlisted temperature: a = 7.920 Å, b = 12.666 Å and c = 18.538 Å (Morris et al., Chemistry of Materials, 2013; COD 4001815). The relaxed volume is 3.0% larger. In the measured cell, the relaxed fractional coordinates put every atom within 0.07 Å of its measured place."], "notes_on_the_results": {"notes": ["Relaxed Cs₂HgSn₃Se₈: space group P2_12_12_1, 56 atoms in the primitive cell, 34.19 Å³ per atom, 5.05 g/cm³", "Neighbours: Cs1 has 11 Se at 3.66 to 4.54 Å, 2 Sn at 4.46 and 4.50 Å, 1 Cs at 4.46 Å and 1 Hg at 4.47 Å [1 more Se at 5.16 Å]. Cs2 has 9 Se at 3.70 to 4.14 Å. Hg has 4 Se at 2.66 to 2.69 Å [HgSe₄ tetrahedron, angles 97 to 118°]. Sn1, Sn2 and Sn3 have 4 Se at 2.48 to 2.60 Å [SnSe₄ tetrahedron, angles 96 to 118°]. Se1 and Se6 have 2 Sn at 2.56 to 2.60 Å (83 to 100° apart) and 3 Cs at 3.73 to 4.43 Å. Se2 has 2 Sn at 2.55 and 2.60 Å (98° apart) and 3 Cs (1 at 3.94, 1 at 4.02 and 1 at 4.51 Å). Se3 and Se7 have 1 Sn at 2.48 to 2.50 Å, 1 Hg at 2.67 to 2.69 Å (Sn–Se–Hg 96 to 100°) and 2 Cs at 3.66 to 3.84 Å. Se4 has 1 Sn at 2.49 Å, 1 Hg at 2.68 Å (Sn–Se–Hg 96°) and 3 Cs (1 at 3.87, 1 at 4.03 and 1 at 4.19 Å). Se5 has 1 Sn at 2.49 Å, 1 Hg at 2.66 Å (Sn–Se–Hg 104°) and 1 Cs at 3.75 Å. Se8 has 2 Sn at 2.57 and 2.58 Å (84° apart) and 2 Cs at 3.91 and 4.21 Å. The shortest Sn–Sn distance is 3.44 Å and Hg–Sn 3.84 Å.", "Formation energy: −0.714 eV per atom, from bcc Cs (space group Im-3m), solid Hg (space group R-3m), grey Sn (space group Fd-3m) and trigonal Se (space group P3_121).", "Magnetism: no moments survive from a start with parallel spins.", "Band gap (r²SCAN+D4): 1.49 eV, direct, at Γ. The valence bands are as high at a point near k = (0, 0.33, 0), to within 0.01 eV. Here k is in the reciprocal axes of the conventional cell."]}, "run_times": {"this_calculation": ["The learned potential PET-MAD, first guess at the structure, which DFT may not use (56 atoms): 12 s on 4 vCPUs (AMD EPYC).", "r²SCAN+D4 single point, 2 runs (56 atoms): 69 s (6 k-points, spin-polarised) and 76 s (24 k-points) on 16 vCPUs (AMD EPYC).", "r²SCAN+D4 relaxation (56 atoms, 6 k-points, 7 steps): 2.2 min on 16 vCPUs (AMD EPYC).", "r²SCAN+D4 single point with band energies, 2 runs (56 atoms, 6 k-points): 1.9 min (bands at 28 k-points) and 1.9 min (bands at 22 k-points) on 16 vCPUs (AMD EPYC).", "Together these used 2.3 vCPU-hours."]}}